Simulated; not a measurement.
{"formula": "YRu4Si2", "space_group": "P4_2/mnm", "property": "Mössbauer parameters", "of": {"nucleus": "99Ru"}, "method": {"name": "r²SCAN", "program": "dft", "known_error": "In our tests its isomer shifts missed 11 measured ones by 0.06 mm/s on average, of a range of 1.9."}, "notes": ["The parameters are for atoms at rest. Velocities are for the γ ray of 89.4 keV. The coupling is eQVzz, for the excited level's tabulated quadrupole moment Q of +231 mb (Stone, IAEA, INDC(NDS)-0833, 2021).", "The isomer shift is against Ru metal, from the density at the nucleus by a straight line that is fitted to the measured shifts of 11 sites. Four of those are complex ions, which we calculated in salts of our own choice. We haven't compared this nucleus's calculated couplings with measured ones."], "values": {"sites": {"Ru": {"isomer_shift_mm_per_s": -0.14, "quadrupole_coupling_mm_per_s": 0.24, "Vzz_1e21_V_per_m2": 3.14, "asymmetry": 0.48, "Vzz_axis": "along c"}}}, "structure": {"cell": {"a": 7.469, "c": 3.844}, "sites": [["Y", "2a", 0, 0, 0], ["Ru", "8i", 0.1591, 0.5786, 0], ["Si", "4f", 0.2816, 0.2816, 0]], "relaxed_in": "r²SCAN", "starting_structure": "a calculated one from the Alexandria database"}, "ground_state": {"method": "r²SCAN", "program": "dft", "energy_above_hull_meV_per_atom": 53, "magnetic_order": "none"}, "notes_on_the_results": {"notes": ["By Löwdin's projections, Ru's d orbitals hold 7.34 electrons, and dxy + dx²−y² − (dxz + dyz)/2 − dz² is +0.03, with z along the axis of Vzz. These counts move charge from anions to cations, so they compare only between sites with like neighbours, and to about 0.03 electron. A positive imbalance makes Vzz more positive, but uneven p orbitals, which aren't counted, often outweigh it."]}, "run_times": {"this_property": ["r²SCAN single point with electric field gradients (14 atoms, 882 k-points): 6 s on 16 vCPUs (AMD EPYC).", "r²SCAN single point with electric field gradients (14 atoms, 400 k-points): 12 s on 4 vCPUs (AMD EPYC).", "r²SCAN single point (14 atoms, 400 k-points): 19 s on 4 vCPUs (AMD EPYC).", "Together these used 3.7 vCPU-minutes."]}}